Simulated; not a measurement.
{"formula": "V4W2Al3C3", "space_group": "C2/c", "property": "relaxed structure and formation energy", "method": {"name": "r²SCAN", "program": "dft", "known_error": "On alloys and other crystals with few anions or none in our tests, it missed measured formation enthalpies by 0.05 eV per atom and volumes by 1.5% on average. Its competing phases and elements may have used any of our builds. Put on one zero, their energies agreed within 0.13 meV per atom in nine of ten, but about one magnetic run in fifty ended in another state."}, "notes": ["A learned potential took the relaxation's first steps, and DFT finished it. No distortion of lower symmetry was looked for, except any that an order of spins or orbitals brings, so the crystal may be unstable against one.", "The values with spin–orbit coupling rest on a further run, with no atom moved. All the others leave it out.", "The hull is built from a list of measured and predicted phases of these elements, in the same method. Most of those were relaxed by a learned potential and then loosely by DFT, which in a few left the potential's cell as it was.", "In our tests the cohesive energies of 22 transition metals missed by 0.4 eV per atom on average, and a compound carries its elements' errors in proportion.", "The states at the Fermi level are averaged over about 0.1 eV.", "A label such as V1 counts that element's sites, in the structure's order.", "The formation energy is relative to bcc V, bcc W, fcc Al and graphite.", "Our list of phases has no other structure of this formula, so none was compared."], "values": {"formation_energy_eV_per_atom": -0.424, "energy_above_hull_meV_per_atom": 40, "cohesive_energy_eV_per_atom": 6.11, "band_gap_eV": 0.0, "states_at_fermi_level_per_eV_per_atom": 0.43, "unenhanced_sommerfeld_coefficient_mJ_per_K2_per_mol_of_atoms": 1.01, "density_g_per_cm3": 7.75, "volume_Å3_per_atom": 12.29, "magnetic_order": "none", "formation_energy_with_spin_orbit_eV_per_atom": -0.417, "band_gap_with_spin_orbit_eV": 0.0, "states_at_fermi_level_with_spin_orbit_per_eV_per_atom": 0.43, "dimensions_of_bonding": 3, "is_polar": false, "nearest_neighbours_Å": {"V–C": 2.01, "W–C": 2.06, "V–Al": 2.74}, "neighbours": {"V1 and V2": "3 C at 2.01 to 2.04 Å, 3 Al at 2.74 Å, 5 V at 2.83 to 2.93 Å and 4 W at 2.86 to 2.93 Å", "W": "3 C (1 at 2.06 and 2 at 2.09 Å), 3 Al at 2.75 Å, 8 V (2 at 2.86 and 6 at 2.93 Å) and 1 W at 2.90 Å", "Al1 and Al2": "4 V at 2.74 Å, 2 W at 2.75 Å and 6 Al at 2.89 to 3.02 Å [anticuboctahedron]", "C1 and C2": "4 V at 2.01 to 2.04 Å and 2 W at 2.06 to 2.09 Å [CV₄W₂ octahedron]"}, "lowest_mixture_of_other_formulas": [{"formula": "V12Al3C8", "space_group": "P6_3/mcm", "share_of_atoms": 0.319, "formation_energy_eV_per_atom": -0.636, "structure_is_from": "the Materials Project"}, {"formula": "V6C5", "space_group": "P3_112", "share_of_atoms": 0.306, "formation_energy_eV_per_atom": -0.662, "structure_is_from": "the Materials Project"}, {"formula": "W3Al8", "space_group": "C2/m", "share_of_atoms": 0.24, "formation_energy_eV_per_atom": -0.2, "structure_is_by_analogy": true}, {"formula": "W3Al", "space_group": "Pm-3n", "share_of_atoms": 0.135, "formation_energy_eV_per_atom": -0.082, "structure_is_by_analogy": true}], "energy_above_that_mixture_meV_per_atom": 40}, "structure": {"cell": {"a": 8.792, "b": 5.076, "c": 13.54, "beta": 102.5}, "sites": [["V", "8f", 0.1118, 0.0833, 0.0857], ["V", "8f", 0.2215, 0.0835, 0.4143], ["W", "8f", 0.0538, 0.4165, 0.9108], ["Al", "4e", 0, 0.9268, 0.25], ["Al", "8f", 0.1718, 0.4116, 0.25], ["C", "4c", 0.25, 0.25, 0], ["C", "8f", 0.0855, 0.2436, 0.5]], "relaxed_in": "r²SCAN", "before_relaxation": {"source": "a calculated one from the Open Quantum Materials Database", "space_group": "C2/c", "cell": {"a": 8.851, "b": 5.112, "c": 13.545, "beta": 102.6}, "sites": [["V", "8f", 0.1117, 0.0831, 0.0854], ["V", "8f", 0.2215, 0.0834, 0.4146], ["W", "8f", 0.0537, 0.4165, 0.9105], ["Al", "4e", 0, 0.9286, 0.25], ["Al", "8f", 0.1731, 0.4093, 0.2501], ["C", "4c", 0.25, 0.25, 0], ["C", "8f", 0.0853, 0.2442, 0.5]]}}, "notes_on_the_results": {"notes": ["Through its 3 C, each V shares edges with 2 V and 1 W, and corners with 5 V (V–C–V 92 to 180°) and 4 W. Through its 3 C, W shares edges with 2 V and 1 W, and corners with 8 V and 1 W (W–C–W 180°). That count leaves out Al.", "No lower state came from starting with parallel or opposed spins."]}, "run_times": {"relaxation_and_ground_state": ["The learned potential PET-OMat, first guess at the structure, which DFT may not use (24 atoms): 9 s on 4 vCPUs (Intel Xeon).", "r²SCAN single point (24 atoms, 36 k-points, spin-polarised): 39 s on 4 vCPUs (Intel Xeon).", "r²SCAN single point, 10 runs: from 8 s (24 atoms, 120 k-points, light settings) to 28 s (48 atoms, 60 k-points, spin-polarised, light settings) on 16 vCPUs (AMD EPYC), summing to 2.8 min.", "r²SCAN relaxation (24 atoms, 144 k-points, 5 steps): 20 s on 16 vCPUs (AMD EPYC).", "r²SCAN single point with band energies (24 atoms, 160 k-points, bands at 219 k-points): 26 s on 16 vCPUs (AMD EPYC).", "r²SCAN single point with density of states (24 atoms, 72 k-points, 576-point k-mesh for the density of states): 25 s on 16 vCPUs (Intel Xeon).", "r²SCAN+SOC single point with density of states (24 atoms, 72 k-points, 576-point k-mesh for the density of states): 72 s on 16 vCPUs (AMD EPYC).", "Together these used 86 vCPU-minutes."]}}